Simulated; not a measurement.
{"formula": "K2UGeO6", "space_group": "P4_2/m", "property": "dielectric response", "method": {"name": "r²SCAN perturbation theory, at 0 K", "program": "dft", "known_error": "In our tests against measurements, in r²SCAN, electronic permittivities under 5, in transition metals' compounds, were typically 10% off (4 crystals), and static ones under 20 were 4% off (85, mostly measured at room temperature), but no tested crystal had Pa or a heavier actinide."}, "notes": ["The indices and the reflectance, at normal incidence, hold well below the gap and above the vibrations, and the polarisability is by Clausius and Mossotti's relation. A single permittivity is a mean over directions, and the single index and the reflectance follow from the mean electronic permittivity. The principal indices are listed lowest first, and the birefringence is their spread.", "Tensors have x along a and y in the plane of a and b, and a Born tensor is that of the atom at its site's listed position, with a row for each direction of the field. An element's sites are numbered in the structure's order.", "The listed frequencies are harmonic, at Γ and transverse, with each degenerate set given once. Stability away from Γ wasn't calculated.", "The values leave out spin–orbit coupling.", "The remaining notes are on the crystal's structure and ground state.", "Where empty 5f levels set the gap, that in r²SCAN can be far narrower than a hybrid functional's, and we haven't tested it against measurement.", "With spin–orbit coupling a gap in r²SCAN is usually too narrow, so it needn't be nearer the real one than the gap without."], "structure": {"cell": {"a": 5.772, "c": 9.747}, "sites": [["K", "2c", 0, 0.5, 0], ["K", "2e", 0, 0, 0.25], ["U", "2d", 0, 0.5, 0.5], ["Ge", "2f", 0.5, 0.5, 0.25], ["O", "4j", 0.2056, 0.1197, 0], ["O", "8k", 0.2657, 0.3852, 0.3447]], "relaxed_in": "r²SCAN", "starting_structure": "a calculated one from the Open Quantum Materials Database"}, "values": {"static_permittivity": 16.0, "electronic_permittivity": 3.26, "ionic_permittivity": 12.8, "refractive_index": 1.81, "principal_refractive_indices": [1.804, 1.804, 1.811], "birefringence": 0.007, "reflectance_below_the_gap": 0.083, "electronic_polarisability_Å3_per_formula_unit": 16.7, "static_permittivity_tensor": [[10.3, 0, 0], [0, 10.3, 0], [0, 0, 27.5]], "electronic_permittivity_tensor": [[3.25, 0, 0], [0, 3.25, 0], [0, 0, 3.28]], "born_charges_e": [{"site": "K1", "mean": 1.28, "tensor": [[1.42, -0.14, 0], [-0.02, 1.34, 0], [0, 0, 1.06]]}, {"site": "K2", "mean": 1.2, "tensor": [[1.19, 0.03, 0], [-0.03, 1.19, 0], [0, 0, 1.23]]}, {"site": "U", "mean": 5.34, "tensor": [[5.99, -0.32, 0], [0.62, 5.05, 0], [0, 0, 4.99]]}, {"site": "Ge", "mean": 3.77, "tensor": [[3.67, 0.73, 0], [-0.73, 3.67, 0], [0, 0, 3.96]]}, {"site": "O1", "mean": -1.55, "tensor": [[-2.63, 0.81, 0], [0.83, -1.19, 0], [0, 0, -0.84]]}, {"site": "O2", "mean": -2.12, "tensor": [[-2.7, 0.03, 1.31], [0.13, -1.28, -0.09], [1.4, -0.09, -2.39]]}], "infrared_active_frequencies_cm-1": [31, 64, 79, 131, 151, 161, 196, 210, 221, 260, 300, 304, 352, 400, 649, 688, 806], "permittivity_that_each_adds": [6.45, 1.52, 0.32, 0.68, 0.08, 0.32, 0.1, 0.48, 0.17, 0.84, 0.15, 0.25, 0.09, 0.36, 0.36, 0.43, 0.2], "other_optical_frequencies_cm-1": [41, 75, 104, 124, 141, 160, 192, 196, 221, 242, 267, 272, 275, 343, 351, 366, 390, 392, 667, 721, 752, 783, 835, 841], "highest_polar_longitudinal_frequency_cm-1": 870}, "ground_state": {"method": "r²SCAN", "program": "dft", "energy_above_hull_meV_per_atom": 0, "magnetic_order": "none"}, "notes_on_the_results": {"notes": ["Of the 12.8 that the ions add to the mean permittivity, 6.45 comes from the vibration at 31 cm⁻¹ (kinetic energy 90% K) and 1.52 from that at 64 cm⁻¹ (85% K). The polar vibrations' mean frequency, weighted by what each adds and taken over inverse squares, is 42 cm⁻¹.", "The lowest optical vibration's kinetic energy is 90% K, and the highest one's 95% O.", "The structure's symmetry forbids piezoelectricity."]}, "run_times": {"this_property": ["r²SCAN DFPT Γ-point phonons, permittivity and Born charges with their ground state (20 atoms, 75 k-points, 144-point k-mesh for the field's response in a reduced basis): 15 min on 16 vCPUs (AMD EPYC)."]}}